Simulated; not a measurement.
{"formula": "Sc4RhPd3", "space_group": "P4/mmm", "property": "electric field gradients and quadrupole couplings", "method": {"name": "r²SCAN", "program": "our DFT code", "known_error": "In our tests on 74 crystals, 83 quadrupole couplings of various elements lay typically 10% from the measured ones, and within 25% four times in five, though small ones can be far off."}, "notes": ["The gradients are for atoms at rest. Vzz is the tensor's principal value of largest size. A coupling is the size of eQVzz/h, for the isotope's tabulated quadrupole moment Q (Stone, IAEA, INDC(NDS)-0833, 2021). A site's number counts its element's sites in the structure's order."], "caution": "Some of these results are doubtful; see the notes after them.", "values": {"sites": {"Sc1": {"Vzz_1e21_V_per_m2": -0.23, "asymmetry": 0.0, "Vzz_axis": "along c", "isotope": "45Sc", "quadrupole_coupling_size_MHz": 1.23, "highest_NQR_line_MHz": 0.264}, "Sc2": {"Vzz_1e21_V_per_m2": -0.35, "asymmetry": 0.0, "Vzz_axis": "along c", "isotope": "45Sc", "quadrupole_coupling_size_MHz": 1.85, "highest_NQR_line_MHz": 0.396}, "Rh": {"Vzz_1e21_V_per_m2": -0.11, "asymmetry": 0.0}, "Pd1": {"Vzz_1e21_V_per_m2": 0.57, "asymmetry": 0.0, "isotope": "105Pd", "quadrupole_coupling_size_MHz": 9.1, "highest_NQR_line_MHz": 2.73}, "Pd2": {"Vzz_1e21_V_per_m2": null}}}, "structure": {"cell": {"a": 3.255, "c": 13.243}, "sites": [["Sc", "2g", 0, 0, 0.1206], ["Sc", "2g", 0, 0, 0.3735], ["Rh", "1c", 0.5, 0.5, 0], ["Pd", "1d", 0.5, 0.5, 0.5], ["Pd", "2h", 0.5, 0.5, 0.2476]], "relaxed_in": "r²SCAN", "starting_structure": "a calculated one from the Alexandria database"}, "ground_state": {"method": "r²SCAN", "program": "our DFT code", "energy_above_hull_meV_per_atom": 4, "magnetic_order": "none"}, "notes_on_the_results": {"notes": ["In 10²¹ V/m², Vzz comes out as −0.35 (asymmetry 0.00) at Pd2. That isn't given as a value, since it changes much with the k-points.", "At Sc1, a coarser mesh of k-points changes the gradient by 6%.", "The gradient at Pd1 is what is left of large parts that cancel. In our repeats of gradients over 0.3 × 10²¹ V/m² that passed our other checks, our DFT code's and VASP's sizes differed by over a quarter at 3 of 36 sites of Pd and 12 of 55 of Pt.", "At Rh and Pd1, a coarser mesh of k-points may change the gradient by up to a quarter, or by 0.04 × 10²¹ V/m² where it is small."]}, "run_times": {"this_property": ["Our DFT code, r²SCAN single point with electric field gradients (8 atoms, 2,888 k-points): 16 s on 16 vCPUs (AMD EPYC).", "Our DFT code, r²SCAN single point with electric field gradients (8 atoms, 1,350 k-points): 29 s on 4 vCPUs (AMD EPYC).", "Together these used 6.2 vCPU-minutes."]}}